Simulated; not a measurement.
{"formula": "Sb2S3", "space_group": "C2/m", "property": "dielectric response", "method": {"name": "r²SCAN perturbation theory for the field, and r²SCAN+rVV10 finite displacements for the vibrations, at 0 K", "program": "dft", "known_error": "In our tests against measurements, in r²SCAN, electronic permittivities of main-group and closed-shell compounds were typically 4% too high (65 crystals), and static ones from 20 to 40 were 16% off (20, mostly measured at room temperature)."}, "notes": ["In our tests on crystals that have gaps under 1.5 eV and no Pb or Bi, the electronic permittivity was up to 40% off.", "The indices and the reflectance, at normal incidence, hold well below the gap and above the vibrations, and the polarisability is by Clausius and Mossotti's relation. A single permittivity is a mean over directions, and the single index and the reflectance follow from the mean electronic permittivity. The principal indices are listed lowest first, and the birefringence is their spread.", "Tensors have x along a and y in the plane of a and b, and a Born tensor is that of the atom at its site's listed position, with a row for each direction of the field. An element's sites are numbered in the structure's order.", "The listed frequencies are harmonic, at Γ and transverse, with each degenerate set given once. Stability away from Γ wasn't calculated.", "The values leave out spin–orbit coupling.", "The remaining notes are on the crystal's structure and ground state.", "The gap in r²SCAN+rVV10 is typically 20 to 30% too narrow, by our tests."], "caution": "Some of these results are doubtful; see the notes after them.", "structure": {"cell": {"a": 14.374, "b": 3.793, "c": 9.482, "beta": 97.82}, "sites": [["Sb", "4i", 0.0068, 0, 0.2928], ["Sb", "4i", 0.2461, 0, 0.6832], ["S", "4i", 0.1509, 0, 0.1715], ["S", "4i", 0.3533, 0, 0.5034], ["S", "4i", 0.4301, 0, 0.1468]], "relaxed_in": "r²SCAN+rVV10", "starting_structure": "a guess, made by putting other elements into another crystal's structure, and relaxing or resizing it with learned potentials"}, "values": {"static_permittivity": 38.7, "electronic_permittivity": 9.42, "ionic_permittivity": 29.3, "refractive_index": 3.07, "principal_refractive_indices": [2.473, 3.128, 3.517], "birefringence": 1.044, "reflectance_below_the_gap": 0.259, "electronic_polarisability_Å3_per_formula_unit": 22.5, "static_permittivity_tensor": [[19.0, 0, 4.13], [0, 88.6, 0], [4.13, 0, 8.57]], "electronic_permittivity_tensor": [[9.25, 0, 1.29], [0, 12.4, 0], [1.29, 0, 6.65]], "born_charges_e": [{"site": "Sb1", "mean": 3.31, "tensor": [[3.87, 0, 0.41], [0, 4.93, 0], [0.71, 0, 1.13]]}, {"site": "Sb2", "mean": 4.06, "tensor": [[3.31, 0, 1.07], [0, 6.45, 0], [0.75, 0, 2.42]]}, {"site": "S1", "mean": -2.4, "tensor": [[-2.96, 0, 0.01], [0, -3.5, 0], [-0.8, 0, -0.73]]}, {"site": "S2", "mean": -2.64, "tensor": [[-2.4, 0, -0.9], [0, -3.48, 0], [-0.45, 0, -2.05]]}, {"site": "S3", "mean": -2.33, "tensor": [[-1.81, 0, -0.58], [0, -4.41, 0], [-0.21, 0, -0.77]]}], "infrared_active_frequencies_cm-1": [44, 55, 101, 123, 124, 206, 207, 234, 248, 283, 315, 340], "permittivity_that_each_adds": [13.3, 0.28, 1.47, 11.2, 0.09, 1.07, 0.06, 0.84, 0.5, 0.3, 0.06, 0.13], "other_optical_frequencies_cm-1": [38, 44, 50, 58, 104, 126, 131, 185, 189, 207, 230, 261, 294, 317, 332], "highest_polar_longitudinal_frequency_cm-1": 352}, "measured": ["Measured on Sb2S3 (orthorhombic, Pnma): electronic permittivity 7.2 (in the basal plane).", "Measured on Sb2S3 (Pnma): electronic permittivity 9.5 (along c, 320 K, infrared reflectance).", "Measured on Sb2S3 (amorphous): refractive index 2.943 (at 800 nm, ellipsometry).", "Measured on Sb2S3 (amorphous): refractive index 3.148 (at 633 nm, ellipsometry).", "Measured on Sb2S3 (Pnma): refractive index 3.308 (at 1550 nm, crystalline state, ellipsometry).", "Measured on Sb2S3 (stibnite, Pnma): size of the birefringence 0.22 (single crystal, at 656 nm, difference of two measured principal indices).", "Measured on Sb2S3 (stibnite, Pnma): size of the birefringence 0.75 (single crystal, at 589 nm, difference of two measured principal indices).", "Measured on Sb2S3 (stibnite, Pnma): static permittivity 15 (in the basal plane, 298 K, at 1 kHz).", "Measured on Sb2S3 (stibnite, Pnma): static permittivity 180 (along c, 298 K, at 1 kHz)."], "ground_state": {"method": "r²SCAN+rVV10", "program": "dft", "energy_above_hull_meV_per_atom": 41, "magnetic_order": "none"}, "notes_on_the_results": {"notes": ["The least direct gap is only 1.38 eV in r²SCAN, whose gaps are usually too narrow, so the electronic permittivity and the figures that follow from it may be too large. In our tests r²SCAN's ε∞ was 7% above measurement in GaAs, but 29% in Cu₂O, whose band edge has d states.", "Of the 29.3 that the ions add to the mean permittivity, 13.3 comes from the vibration at 44 cm⁻¹ (kinetic energy 91% Sb) and 11.2 from that at 123 cm⁻¹ (76% S and 24% Sb). The polar vibrations' mean frequency, weighted by what each adds and taken over inverse squares, is 61 cm⁻¹.", "The lowest optical vibration's kinetic energy is 97% Sb, and the highest one's 78% S and 22% Sb.", "The structure's symmetry forbids piezoelectricity.", "The remaining notes are on the crystal's structure and ground state.", "Started from a learned potential's guess instead, DFT relaxes the crystal into another form, with space group C2/m and 24.91 Å³ per atom, which is 13 meV per atom lower.", "The crystal lies 41 meV per atom above another structure of this formula, one from the Materials Project in space group Pnma."]}, "run_times": {"this_property": ["r²SCAN+rVV10 finite-difference Γ-point phonons with their ground state, 2 runs (10 atoms): 76 s (108 k-points) and 3.1 min (432 k-points) on 16 vCPUs (AMD EPYC).", "r²SCAN DFPT permittivity and Born charges with their ground state (10 atoms, 108 k-points, further k-points of its own for the field's response): 33 s on 16 vCPUs (AMD EPYC).", "Together these used 79 vCPU-minutes."]}}